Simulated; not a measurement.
{"material": "Fm-3m ScS(100) on P6₃/mmc Lu(10-10)", "family": "joints between two conductors", "design": {"substrate": "Lu", "film": "ScS", "fit": 1}, "method": "One abrupt interface between two stoichiometric slabs in vacuum, at 0 K, with the film strained to the substrate. Indices are on the axes of each space group's standard setting. Each crystal was relaxed beforehand in r²SCAN+rVV10 in VASP. The learned potential PET-MAD ranked its faces and endings, and with D3 chose the arrangement, and but for magnetic metals and some other magnets set the film's thinning and inner displacements and each slab's far face, which DFT holds as they are. r²SCAN+rVV10 in our DFT code (PAW, 480 eV, dipole correction) relaxed up to 6 Å on each side of the interface, and the same atoms of each slab alone, for up to three pairs of endings. The values are those of the pair with the highest work of separation less the cost of its two cuts, which is the potential's less what the bare slabs gain in DFT.", "check_against_measurements": {"summary": "The works were compared with published values for 30 pairs. The 6 pairs of solid elements, whose values rest on estimated surface energies, were 0.27 J/m² off (root mean square), but the 24 of a metal on a carbide, nitride or boride, mostly measured as liquid drops and then raised by 28% (the median by which the solid metals' calculated surface energies exceed their liquids' measured surface tensions), were 1.3 J/m² too high on average, and their differences hardly beat predicting none (1.15 against 1.26 J/m²). The work functions of 41 faces, nearly all of elements, were 0.31 eV off, and 0.11 eV too low on average. Works between other compounds, and the distance, are unchecked. About a fifth of the library was added after this comparison: most of its magnets, ordered alloys and semimetals, every crystal of over 24 atoms, and those with Pr, Nd or a noble gas.", "properties": {"work of separation": {"bar": "missed, with an error in a change of 1.18 J/m², against a bar of 0.45 and 1.44 for predicting no change", "least_change_taken_as_resolved": "1.45 J/m²"}, "contact potential": {"bar": "missed, with an error in a change of 0.41 eV, against a bar of 0.30 and 0.82 for predicting no change", "least_change_taken_as_resolved": "0.45 eV"}}}, "warnings": ["The 4f electrons of Lu are held in the core, as for a trivalent atom, by pslibrary's PAW files with an added f projector that was set by agreement with VASP.", "Nothing tests how far the two crystals would react in time, or whether this interface could be grown. Other faces, endings or oxygen contents can give very different values."], "caution": "Some of these results are doubtful; see the notes after them.", "substrate": {"formula": "Lu", "space_group": "P6_3/mmc", "lattice_lengths_A": [3.5, 3.5, 5.46], "face": "(10-10)", "cells_in_the_ending": 1, "outer_planes_before_relaxing": "Lu, Lu at 1.0 Å", "bare_work_function_eV": 3.65}, "film": {"formula": "ScS", "space_group": "Fm-3m", "lattice_lengths_A": [5.205, 5.205, 5.205], "face": "(100)", "cells_in_the_ending": 1, "outer_planes_before_relaxing": "ScS, ScS at 2.6 Å", "on_the_relaxed_bare_face": "each element's outermost atom lies at a depth of 0.0 Å for S and 0.3 Å for Sc", "note": "The lattice lengths are the unstrained crystal's, and the bare levels the strained film's.", "bare_work_function_eV": 2.72}, "fit": "4 cells of ScS(100) on 3 of Lu(10-10), with [001] along [0001], in 57.3 Å² and 64 atoms; the film is strained by +4.9% and +0.9% in the plane and −0.7% along its normal", "values": {"work_of_separation_J_per_m2": 1.57, "shortest_distance_across_A": 2.62, "contact_potential_eV": -0.94}, "standard_errors": {}, "definitions": {"work_of_separation_J_per_m2": "The energy to part the interface into two relaxed slabs, with the film still strained.", "shortest_distance_across_A": "The shortest distance between an atom of the substrate and one of the film.", "contact_potential_eV": "The film's work function less the substrate's, on the bare faces that join."}, "search": ["the learned potential PET-MAD, with D3's dispersion, relaxed 32 placings, and has a work of separation of 1.74 J/m² for this one", "Lu ends, before relaxing and in one cell of its face, in Lu, Lu at 1.0 Å", "ScS ends, before relaxing and in one cell of its face, in ScS, ScS at 2.6 Å"], "other_endings": [], "bonding": "shortest distance across 2.62 Å (S–Lu, the film's atom first); contacts within 1.17 times their covalent radii and 0.7 Å of both atoms' shortest: S–Lu 12.2 per nm² at 2.62–3.41 Å, Sc–Lu 17.4 per nm² at 3.13–3.80 Å", "structure": {"cell_A": [[0.0, 5.46, 0.0], [-10.5, 0.0, 0.0], [0.0, 0.0, 35.84]], "symbols": "Lu Lu Lu Lu Lu Lu Lu Lu Lu Lu Lu Lu Lu Lu Lu Lu Lu Lu Lu Lu Lu Lu Lu Lu Sc S Sc S Sc S Sc S Sc S Sc S Sc S Sc S Sc S Sc S Sc S Sc S Sc S Sc S Sc S Sc S Sc S Sc S Sc S Sc S", "substrate_atoms": 24, "positions_from_the_learned_potential_A": [[-5.25, 4.09, 6.76], [-7.0, 1.36, 7.76], [-3.5, 4.09, 9.62], [-5.25, 1.36, 10.63], [-5.26, 4.09, 12.67], [-7.01, 1.38, 13.5], [-3.51, 3.99, 15.58], [-5.21, 1.27, 16.25], [-1.75, 4.09, 6.76], [-3.5, 1.36, 7.76], [-0.0, 4.09, 9.62], [-1.75, 1.36, 10.63], [-1.76, 4.09, 12.67], [-3.51, 1.34, 13.49], [-0.01, 4.19, 15.61], [-1.82, 1.27, 16.25], [-8.75, 4.09, 6.76], [-0.0, 1.36, 7.76], [-7.0, 4.09, 9.62], [-8.75, 1.36, 10.63], [-8.76, 4.09, 12.67], [-0.01, 1.38, 13.51], [-7.02, 4.19, 15.59], [-8.75, 1.66, 16.26], [-8.77, 5.34, 28.81], [-8.77, 2.61, 29.08], [-8.77, 2.61, 26.43], [-8.77, 5.34, 26.36], [-8.77, 5.34, 23.83], [-8.77, 2.61, 23.83], [-8.77, 2.64, 21.26], [-8.77, 5.32, 21.27], [-8.77, 5.11, 18.75], [-8.78, 2.46, 18.77], [-3.52, 5.34, 28.81], [-3.52, 2.61, 29.08], [-3.52, 2.61, 26.43], [-3.52, 5.34, 26.36], [-3.52, 5.34, 23.83], [-3.52, 2.61, 23.83], [-3.52, 2.62, 21.15], [-3.52, 5.34, 21.28], [-3.52, 5.25, 18.79], [-3.52, 2.55, 18.41], [-0.9, 2.61, 28.81], [-0.9, 5.34, 29.08], [-0.9, 5.34, 26.43], [-0.9, 2.61, 26.36], [-0.9, 2.61, 23.83], [-0.9, 5.34, 23.83], [-0.9, 5.3, 21.19], [-0.91, 2.6, 21.29], [-0.85, 2.76, 18.8], [-0.9, 5.41, 18.59], [-6.15, 2.61, 28.81], [-6.15, 5.34, 29.08], [-6.15, 5.34, 26.43], [-6.15, 2.61, 26.36], [-6.15, 2.61, 23.83], [-6.15, 5.34, 23.83], [-6.13, 5.3, 21.19], [-6.14, 2.6, 21.29], [-6.2, 2.77, 18.79], [-6.15, 5.42, 18.59]], "relaxed_positions_A": [[-5.25, 4.09, 6.76], [-7.0, 1.36, 7.76], [-3.5, 4.09, 9.62], [-5.25, 1.36, 10.63], [-5.27, 4.11, 12.69], [-7.0, 1.4, 13.64], [-3.51, 4.01, 15.59], [-5.16, 1.28, 16.46], [-1.75, 4.09, 6.76], [-3.5, 1.36, 7.76], [-0.0, 4.09, 9.62], [-1.75, 1.36, 10.63], [-1.74, 4.11, 12.69], [-3.51, 1.37, 13.59], [0.01, 4.18, 15.7], [-1.86, 1.28, 16.46], [-8.75, 4.09, 6.76], [-0.0, 1.36, 7.76], [-7.0, 4.09, 9.62], [-8.75, 1.36, 10.63], [-8.76, 4.12, 12.69], [-0.01, 1.4, 13.64], [-7.03, 4.18, 15.7], [-8.76, 1.61, 16.48], [-8.76, 5.29, 29.01], [-8.76, 2.56, 29.29], [-8.76, 2.56, 26.63], [-8.76, 5.29, 26.56], [-8.76, 5.29, 24.03], [-8.76, 2.56, 24.03], [-8.76, 2.6, 21.46], [-8.76, 5.3, 21.49], [-8.76, 5.04, 18.97], [-8.76, 2.39, 18.98], [-3.51, 5.29, 29.01], [-3.51, 2.56, 29.29], [-3.51, 2.56, 26.63], [-3.51, 5.29, 26.56], [-3.51, 5.29, 24.03], [-3.51, 2.56, 24.03], [-3.51, 2.57, 21.32], [-3.51, 5.31, 21.45], [-3.51, 5.09, 18.92], [-3.51, 2.4, 18.59], [-0.89, 2.56, 29.01], [-0.89, 5.29, 29.29], [-0.89, 5.29, 26.63], [-0.89, 2.56, 26.56], [-0.89, 2.56, 24.03], [-0.89, 5.29, 24.03], [-0.89, 5.28, 21.38], [-0.9, 2.56, 21.49], [-0.84, 2.77, 19.01], [-0.86, 5.43, 18.76], [-6.14, 2.56, 29.01], [-6.14, 5.29, 29.29], [-6.14, 5.29, 26.63], [-6.14, 2.56, 26.56], [-6.14, 2.56, 24.03], [-6.14, 5.29, 24.03], [-6.13, 5.28, 21.37], [-6.12, 2.56, 21.49], [-6.18, 2.77, 19.01], [-6.16, 5.43, 18.75]], "largest_force_eV_per_A": 0.023}, "notes_on_the_results": {"known_limit": "Where our DFT code holds a lanthanide's 4f shell in the core, it uses pslibrary's PAW files with an added f projector. That projector was set by agreement with VASP, so a repeat in VASP isn't wholly independent. "}, "run_times": ["structure search with the learned potential PET-MAD and D3 (64 atoms): 69 s on 16 vCPUs (AMD EPYC).", "r²SCAN+rVV10 relaxation of a slab in our DFT code, 2 runs (24 to 64 atoms): 108 to 428 s each on 16 vCPUs (AMD EPYC, Intel Xeon).", "r²SCAN+rVV10 single point of a slab in our DFT code, 2 runs (24 to 64 atoms): 35 to 403 s each on 16 vCPUs (AMD EPYC).", "r²SCAN+rVV10 relaxation of a slab in our DFT code (40 atoms): 27 s on 16 vCPUs (AMD EPYC).", "r²SCAN+rVV10 single point of a slab in our DFT code (40 atoms): 41 s on 16 vCPUs (Intel Xeon)."]}